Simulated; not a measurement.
{"material": "amorphous SiO₂/largely crystalline HfO₂ with an oxide layer of 75% Ta and 25% Sn", "family": "dipole layers between amorphous silica and largely crystalline hafnia", "design": {"dopant": "Ta", "codopant": "Sn", "share": 25}, "added_cations_1e14_per_cm2": {"Sn": 1.81, "Ta": 5.44}, "method": "Learned potentials made this structure. NEP89 quenched the two films, and PET-MAD relaxed them, and then, with every mass set to 25 u, melted the middle of the stack at 5000 K, held it at 3200 K for 4.5 ps, cooled it to 1400 K in 9 ps and then to 100 K, and relaxed it. r²SCAN at 500 eV (PAW, Γ point, dipole correction) then relaxed it for up to 12 steps, towards 0.12 eV/Å. Atoms tagged 0 stayed where the potentials put them, and those tagged 2 moved as one body. The undoped stacks' and crystalline oxides' values were calculated beforehand in the DFT code, with the same PAW files. A threshold shift is the vacuum step of a blank, which is the same stack with a layer of HfO₂, less this stack's.", "check_against_measurements": "This method missed its check: for six elements, differences between mean shifts were 0.32 V off, where 0.25 was allowed and predicting no change gives 0.44. That supports a large change's direction, and not its size. The other quantities are unchecked. No measured shift was compared for Sn.", "limits": "There is no silicon channel, gate metal or fixed charge, and the layer was put at the interface by hand. The potentials have no explicit long-range electrostatics. PET-MAD's energies favour large dipoles more than r²SCAN's do, so it probably exaggerates differences between layers. The slab's free faces can set its gap. The melt's height is fixed by an assumed volume for each oxide, which the added thickness mostly repeats.", "note": "This is one small glass. Its step scatters from glass to glass by 0.6 to 1.2 V, depending on the layer, so only the mean of many is a prediction. A state's shares are as the DFT code divides it among the atoms, and another division would give other shares.", "zero_of_the_shifts": "The blank only adds HfO₂ to HfO₂, which should shift nothing, yet its vacuum step lies 0.26 ± 0.05 V from that of the stack with no layer, for an unknown cause. So the zero of these shifts is unsure by about that much, and those from the blank were mostly more negative than the measured ones. This layer's mean shift is negative from the blank and positive from the stack with no layer, so the calculation doesn't show which way it moves a threshold.", "threshold_shift_of_all_cells_V": {"mean": -0.155, "standard_error": 0.073, "cells": 118, "mean_from_the_stack_with_no_layer": 0.145}, "r2SCAN": {"vacuum_step_hafnia_less_silica_eV": -2.112, "slab_gap_eV": 3.528, "highest_filled_state_shares": {"Si": 0.04, "O": 0.95, "Hf": 0.0, "Ta": 0.0, "Sn": 0.0}, "lowest_empty_state_shares": {"Si": 0.0, "O": 0.36, "Hf": 0.12, "Ta": 0.51, "Sn": 0.01}, "threshold_shift_V": 1.261, "largest_force_left_eV_per_angstrom": 0.1, "dopants": {"Sn": {"effective_coordination_number": 3.02, "oxygen_bond_angstrom": 1.995, "share_of_its_oxygens_on_Si": 0.33, "share_of_its_oxygens_on_Hf": 0.33}, "Ta": {"effective_coordination_number": 4.76, "oxygen_bond_angstrom": 1.922, "share_of_its_oxygens_on_Si": 0.04, "share_of_its_oxygens_on_Hf": 0.76}}, "Si_O_Si_bridges": 44, "oxygens_on_one_Si": 8, "O_O_bonds": 1}, "structure_from_the_learned_potentials": {"cell_angstrom": [10.5, 10.5, 30.0], "elements": "Si O Si O O O O O O Si O O O O Si Si O Si O Si O O O O Si O Si Si O O Si O O Si Si Si O O O Si O Si O O O Si Si Si Si O O O O O O O O O O O Si Si O O Si O O Si O O O O O O O Hf Hf O O Hf O O O Hf O O Hf O Hf O O Hf O Hf O O Hf Hf O O Hf O O Hf O O O O Hf Hf Hf O O O O O Hf O Hf O O O O O O O O Hf Hf O O O Hf Hf Hf O O O O O O Hf Hf O O O O O O O Ta O O Ta O O Ta Sn O O Ta O O O O O Sn O Ta Ta O", "tags": "000101000011010100011110011110011111011001010010000110010001110111100011112121111121212121212111112212112121222211122122222112111221221212221222111111111111111111111111111", "positions_angstrom": [[9.522, 5.212, 6.539], [1.116, 10.161, 7.75], [8.882, 2.516, 6.533], [2.558, 8.499, 12.287], [2.77, 6.05, 5.707], [5.051, 1.687, 13.508], [8.828, 3.955, 5.756], [6.67, 3.954, 9.105], [2.35, 8.626, 5.825], [1.227, 9.735, 6.16], [0.568, 10.4, 11.805], [10.349, 7.804, 12.948], [7.623, 1.512, 6.266], [4.348, 8.165, 10.273], [9.323, 7.994, 6.479], [3.383, 4.409, 9.273], [2.025, 3.406, 5.444], [4.542, 7.228, 8.99], [2.175, 1.933, 7.495], [0.019, 1.252, 11.075], [8.928, 1.016, 10.761], [0.581, 1.508, 9.593], [0.66, 2.508, 11.902], [5.944, 7.46, 8.171], [6.15, 8.318, 6.791], [3.802, 7.996, 16.613], [1.734, 9.443, 11.211], [10.268, 7.954, 9.545], [3.044, 0.344, 9.379], [8.635, 5.38, 7.907], [1.447, 2.0, 6.038], [6.861, 9.75, 10.569], [6.174, 2.243, 11.081], [6.668, 9.457, 12.181], [9.556, 5.414, 11.237], [1.523, 3.921, 11.68], [1.71, 0.561, 5.317], [4.248, 3.094, 9.584], [4.21, 6.479, 12.303], [3.375, 7.465, 6.275], [9.518, 6.581, 5.697], [6.414, 1.891, 12.644], [7.717, 8.217, 6.371], [4.301, 5.719, 9.562], [3.365, 7.484, 7.901], [2.111, 4.739, 6.421], [3.713, 5.309, 13.344], [8.258, 4.146, 8.882], [6.875, 0.624, 7.432], [3.033, 4.495, 7.716], [9.944, 7.774, 7.985], [7.083, 0.403, 12.77], [0.407, 5.011, 12.076], [5.924, 9.937, 6.884], [8.842, 2.826, 8.13], [9.264, 9.038, 10.134], [4.935, 7.755, 5.82], [0.576, 4.932, 6.919], [10.242, 9.147, 5.791], [2.904, 0.07, 10.793], [8.254, 10.244, 9.905], [5.787, 2.666, 9.568], [5.98, 1.523, 8.424], [1.244, 8.516, 9.988], [4.108, 8.018, 11.864], [9.051, 4.191, 10.286], [10.06, 6.529, 10.198], [1.67, 0.915, 8.648], [10.326, 1.927, 6.161], [8.086, 10.448, 8.277], [2.026, 4.204, 10.155], [2.833, 4.127, 12.609], [8.124, 9.019, 20.41], [6.282, 9.989, 15.175], [1.371, 4.75, 24.678], [1.472, 0.029, 19.331], [8.376, 6.195, 23.148], [7.982, 5.336, 15.003], [5.999, 8.625, 18.393], [10.152, 7.89, 20.549], [7.495, 2.788, 13.462], [1.312, 1.479, 20.958], [6.619, 2.36, 22.672], [10.009, 2.563, 20.582], [1.364, 2.307, 24.616], [8.063, 10.056, 17.521], [3.12, 3.603, 24.255], [1.331, 6.499, 20.924], [6.621, 3.61, 24.259], [2.305, 3.908, 19.673], [4.874, 10.001, 24.675], [3.332, 2.602, 20.566], [10.118, 7.602, 22.657], [3.141, 7.794, 20.524], [8.406, 1.175, 21.033], [1.494, 0.103, 17.357], [8.68, 7.015, 13.787], [6.216, 4.431, 15.549], [6.624, 10.329, 22.862], [8.377, 10.007, 24.673], [4.889, 6.712, 17.695], [3.124, 5.074, 22.863], [3.298, 0.269, 15.001], [6.466, 7.639, 20.494], [10.12, 10.329, 22.851], [6.684, 1.035, 19.179], [3.119, 2.352, 22.667], [9.975, 1.361, 19.003], [4.874, 0.944, 23.153], [10.124, 8.856, 24.241], [1.372, 0.941, 23.14], [10.113, 2.356, 22.661], [10.191, 9.407, 19.147], [10.343, 6.136, 14.926], [8.371, 6.509, 21.031], [8.372, 2.314, 24.624], [4.874, 6.192, 23.151], [4.976, 4.926, 16.956], [3.125, 8.855, 24.245], [6.634, 7.608, 22.666], [3.128, 7.601, 22.662], [3.126, 10.325, 22.854], [4.868, 4.753, 24.683], [8.519, 8.258, 15.524], [4.887, 8.99, 20.67], [1.373, 7.559, 24.61], [4.973, 1.114, 21.077], [1.328, 5.444, 18.987], [8.453, 5.314, 19.273], [8.384, 7.564, 24.623], [6.623, 5.08, 22.869], [6.272, 7.086, 16.216], [8.372, 0.948, 23.146], [1.373, 6.187, 23.144], [4.838, 10.341, 19.134], [4.867, 2.31, 24.628], [10.26, 4.331, 19.843], [4.879, 7.56, 24.621], [8.373, 4.758, 24.68], [10.123, 5.074, 22.859], [4.824, 6.52, 21.081], [6.629, 8.857, 24.251], [10.119, 3.604, 24.251], [1.375, 10.001, 24.666], [1.517, 8.748, 15.383], [0.65, 4.878, 17.194], [4.58, 0.178, 17.111], [9.841, 3.088, 15.266], [7.55, 8.33, 12.837], [7.971, 3.579, 20.334], [6.538, 2.338, 20.603], [6.632, 6.235, 19.035], [5.017, 4.69, 14.033], [2.8, 9.596, 16.458], [2.75, 6.064, 14.396], [5.116, 9.076, 12.516], [9.654, 4.724, 16.041], [1.285, 7.302, 14.132], [3.246, 1.205, 19.213], [3.098, 6.545, 18.884], [7.044, 8.775, 16.421], [3.07, 9.218, 18.869], [8.328, 4.529, 17.426], [8.405, 5.789, 12.242], [1.448, 9.029, 20.809], [10.004, 6.683, 18.953], [9.111, 1.611, 14.057], [5.171, 3.497, 20.207], [5.064, 0.926, 15.297], [8.584, 10.484, 19.233], [5.925, 2.463, 15.952]]}, "structure_after_r2SCAN": {"cell_angstrom": [10.5, 10.5, 30.0], "elements": "Si O Si O O O O O O Si O O O O Si Si O Si O Si O O O O Si O Si Si O O Si O O Si Si Si O O O Si O Si O O O Si Si Si Si O O O O O O O O O O O Si Si O O Si O O Si O O O O O O O Hf Hf O O Hf O O O Hf O O Hf O Hf O O Hf O Hf O O Hf Hf O O Hf O O Hf O O O O Hf Hf Hf O O O O O Hf O Hf O O O O O O O O Hf Hf O O O Hf Hf Hf O O O O O O Hf Hf O O O O O O O Ta O O Ta O O Ta Sn O O Ta O O O O O Sn O Ta Ta O", "tags": "000101000011010100011110011110011111011001010010000110010001110111100011112121111121212121212111112212112121222211122122222112111221221212221222111111111111111111111111111", "positions_angstrom": [[9.522, 5.212, 6.539], [1.116, 10.161, 7.75], [8.882, 2.516, 6.533], [2.394, 8.557, 12.282], [2.77, 6.05, 5.707], [5.163, 2.092, 13.636], [8.828, 3.955, 5.756], [6.67, 3.954, 9.105], [2.35, 8.626, 5.825], [1.227, 9.735, 6.16], [0.491, 10.508, 11.839], [10.104, 8.013, 12.902], [7.623, 1.512, 6.266], [4.284, 8.169, 10.27], [9.323, 7.994, 6.479], [3.396, 4.421, 9.277], [2.025, 3.406, 5.444], [4.542, 7.228, 8.99], [2.175, 1.933, 7.495], [-0.027, 1.354, 11.076], [8.891, 1.084, 10.74], [0.593, 1.522, 9.606], [0.626, 2.61, 11.903], [5.944, 7.46, 8.171], [6.15, 8.318, 6.791], [3.304, 8.629, 16.712], [1.61, 9.529, 11.212], [10.163, 8.003, 9.557], [3.035, 0.362, 9.401], [8.635, 5.38, 7.907], [1.447, 2.0, 6.038], [6.74, 9.954, 10.537], [6.166, 2.272, 11.099], [6.45, 9.617, 12.117], [9.498, 5.459, 11.261], [1.504, 4.028, 11.729], [1.71, 0.561, 5.317], [4.244, 3.094, 9.577], [4.094, 6.622, 12.393], [3.375, 7.465, 6.275], [9.518, 6.581, 5.697], [6.484, 2.003, 12.67], [7.717, 8.217, 6.371], [4.328, 5.72, 9.564], [3.365, 7.484, 7.901], [2.111, 4.739, 6.421], [3.501, 5.555, 13.487], [8.258, 4.146, 8.882], [6.875, 0.624, 7.432], [3.033, 4.495, 7.716], [9.944, 7.774, 7.985], [6.947, 0.45, 12.867], [0.366, 5.106, 12.089], [5.924, 9.937, 6.884], [8.842, 2.826, 8.13], [9.112, 9.039, 10.16], [4.935, 7.755, 5.82], [0.576, 4.932, 6.919], [10.242, 9.147, 5.791], [2.83, 0.091, 10.803], [8.193, 10.313, 9.914], [5.787, 2.668, 9.573], [5.98, 1.523, 8.424], [1.12, 8.617, 9.987], [3.969, 8.126, 11.855], [9.019, 4.226, 10.308], [9.973, 6.588, 10.23], [1.67, 0.915, 8.648], [10.326, 1.927, 6.161], [8.086, 10.448, 8.277], [2.068, 4.27, 10.221], [2.742, 4.285, 12.755], [7.571, 9.598, 20.581], [5.834, 10.486, 15.346], [0.779, 5.349, 24.84], [0.95, 0.526, 19.429], [7.784, 6.794, 23.31], [7.622, 5.81, 15.062], [5.363, 9.14, 18.649], [9.559, 8.482, 20.713], [7.691, 2.869, 13.303], [0.717, 2.007, 21.074], [6.027, 2.958, 22.834], [9.434, 3.103, 20.715], [0.772, 2.905, 24.777], [7.555, 10.394, 17.664], [2.528, 4.201, 24.416], [0.742, 7.084, 21.106], [6.029, 4.208, 24.42], [1.711, 4.487, 19.926], [4.282, 10.599, 24.836], [2.745, 3.123, 20.705], [9.526, 8.201, 22.819], [2.585, 8.383, 20.717], [7.827, 1.742, 21.189], [1.024, 0.443, 17.396], [8.414, 7.238, 13.693], [5.846, 5.096, 16.0], [6.032, 10.928, 23.023], [7.785, 10.606, 24.834], [4.312, 7.342, 17.89], [2.532, 5.672, 23.024], [2.954, 1.098, 15.047], [5.885, 8.216, 20.652], [9.528, 10.927, 23.013], [6.128, 1.572, 19.314], [2.527, 2.951, 22.828], [9.314, 1.954, 19.094], [4.282, 1.542, 23.314], [9.532, 9.455, 24.402], [0.78, 1.539, 23.302], [9.52, 2.955, 22.822], [9.627, 10.004, 19.314], [10.052, 6.598, 15.066], [7.795, 7.074, 21.184], [7.78, 2.913, 24.786], [4.282, 6.79, 23.313], [4.414, 5.519, 17.242], [2.533, 9.453, 24.406], [6.042, 8.206, 22.828], [2.535, 8.199, 22.824], [2.534, 10.924, 23.016], [4.276, 5.351, 24.844], [8.05, 8.705, 15.356], [4.337, 9.586, 20.906], [0.781, 8.158, 24.772], [4.387, 1.679, 21.226], [0.766, 6.027, 19.219], [7.882, 5.887, 19.412], [7.791, 8.162, 24.785], [6.031, 5.679, 23.031], [5.849, 7.518, 16.438], [7.78, 1.546, 23.308], [0.781, 6.785, 23.306], [4.276, 10.866, 19.271], [4.275, 2.908, 24.79], [9.668, 4.9, 20.036], [4.287, 8.159, 24.783], [7.781, 5.356, 24.841], [9.53, 5.672, 23.02], [4.246, 7.094, 21.236], [6.037, 9.456, 24.412], [9.527, 4.202, 24.412], [0.783, 10.599, 24.827], [1.324, 9.332, 15.073], [0.109, 5.441, 17.432], [4.087, 0.714, 17.214], [9.528, 3.572, 15.467], [7.215, 8.338, 12.633], [7.366, 4.132, 20.418], [5.952, 2.893, 20.752], [6.075, 6.79, 19.205], [4.739, 5.088, 14.386], [2.386, 10.243, 16.343], [2.43, 6.354, 14.405], [4.887, 9.295, 12.465], [9.233, 5.233, 16.156], [1.042, 7.658, 14.122], [2.661, 1.776, 19.301], [2.521, 7.14, 19.051], [6.697, 9.199, 16.406], [2.543, 9.771, 19.15], [7.762, 5.151, 17.499], [8.372, 5.832, 12.304], [0.855, 9.612, 20.973], [9.425, 7.273, 19.121], [9.213, 1.951, 14.264], [4.579, 4.034, 20.336], [4.763, 1.566, 15.433], [7.988, 11.039, 19.363], [5.589, 3.071, 16.193]]}, "run_times": ["melt and quench of 2 cells with the learned potential PET-MAD, 64 runs (171 atoms): 2,475 to 5,397 s each on 4 vCPUs (AMD EPYC, Intel Xeon).", "r²SCAN relaxation, 128 runs (171 atoms): 139 to 2,448 s each on 16 vCPUs (AMD EPYC, Intel Xeon).", "HSE06 single point, 4 runs (171 atoms): 484 to 1,053 s each on 16 vCPUs (AMD EPYC, Intel Xeon)."]}